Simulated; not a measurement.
{"formula": "Ba2GeTe5", "space_group": "Cm", "property": "spontaneous polarisation and its reversal", "method": {"name": "r²SCAN+rVV10, with a search for a non-polar structure from which the Berry phase could be followed, at 0 K", "program": "The DFT code, with our own scripts for that search", "known_error": "In our tests on eight crystals a second program repeated the reference's energy within about 4 meV per atom, but those references all had sound paths to their crystals, and lay less than 200 meV per atom above them."}, "notes": ["The reference was relaxed with its symmetry held, and is given with its own axes, origin and order of sites.", "The search went on to far references, which take a large shear, or a shift of over 1.2 Å for some atom or 0.56 Å as a root mean square.", "References were sought only in the crystal's primitive cell. An antipolar order that needs a larger cell wasn't tried, and could lie far lower, even below the crystal.", "The values leave out spin–orbit coupling."], "caution": "Some of these results are doubtful; see the notes after them.", "values": {"spontaneous_polarisation_μC_per_cm2": null, "switching_barrier_upper_bound_meV_per_atom": null, "polar_well_depth_upper_bound_meV_per_atom": null, "ideal_switching_field_upper_bound_MV_per_cm": null, "reference_energy_above_the_crystal_meV_per_atom": 78.2, "reference_structure": {"space_group": "I4/mmm", "cell": {"a": 8.197, "c": 8.658}, "sites": [["Ba", "4d", 0, 0.5, 0.25], ["Ge", "2a", 0, 0, 0], ["Te", "2b", 0, 0, 0.5], ["Te", "8h", 0.2401, 0.2401, 0]]}}, "structure": {"cell": {"a": 8.946, "b": 11.41, "c": 7.585, "beta": 128.61}, "sites": [["Ba", "4b", 0, 0.2466, 0], ["Ge", "2a", 0.1248, 0, 0.6368], ["Te", "2a", 0.3028, 0, 0.0665], ["Te", "2a", 0.3904, 0, 0.5703], ["Te", "2a", 0.7367, 0, -0.0049], ["Te", "4b", 0.4813, 0.2909, 0.5161]], "relaxed_in": "r²SCAN+rVV10", "starting_structure": "a calculated one from the Alexandria database"}, "ground_state": {"method": "r²SCAN+rVV10", "program": "dft", "energy_above_hull_meV_per_atom": 90, "magnetic_order": "none"}, "notes_on_the_results": {"notes": ["No polarisation or barrier is given. The reference is a non-polar structure halfway to the reversed crystal, but it has no gap, or one under 0.15 eV, in r²SCAN+rVV10 (whose gaps are usually too narrow). Each atom is taken straight to a nearby place of its kind in the reversed copy, so routes on which a group turns far, and most on which layers slide, aren't tried.", "With no path to it, a reference this high says little of how firmly the crystal is polar, and no depth is given for the polar well.", "A far one, in space group P-1, lies 225 meV per atom above the crystal. It gives no polarisation, since it has no gap, or one under 0.15 eV, in r²SCAN+rVV10 (whose gaps are usually too narrow).", "The remaining notes are on the crystal's structure and ground state.", "The crystal lies 90 meV per atom above another structure of this formula, one built by analogy with a form of Ba₂SnTe₅, in space group Pnma.", "In r²SCAN+rVV10, a gap as narrow as this crystal's is often half the real one, or less."]}, "run_times": {"this_property": ["r²SCAN+rVV10 relaxation, 6 runs (8 atoms): from 12 s (5×5×5 k-mesh, 6 steps) to 54 s (336 k-points, 9 steps) on 16 vCPUs (AMD EPYC), summing to 3.0 min."]}}